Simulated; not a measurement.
{"formula": "Na5Nd4Ge4O16F", "space_group": "I-4", "property": "orbital make-up of the electronic states", "method": {"name": "r²SCAN, with Löwdin's projections of the states", "program": "our DFT code", "known_error": "In our tests on 61 crystals, our DFT code and VASP agreed within 0.05 eV on a centre and 1 point on a share nine times in ten, but another choice of orbitals often changes a share by 10 to 60% of itself, and typically moves a centre by 0.1 eV, or by 0.3 for an early metal's d and 0.7 for a metal's p."}, "notes": ["Our DFT code projects the states on free atoms' orbitals, made orthogonal by Löwdin's method, and our own script averages over energy, so counts and shares are approximate.", "A shell's centre is the mean energy of the middle 80% of its filled states, over all its element's atoms, and its marks are the means around their 10% and 90% points. Its count includes its share of the bonds, so a formally empty shell has one too.", "What a shell has below the lowest energy that is counted, as in the 2s bands of N, O and F, is left out, so its count can be short.", "Energies are from the valence-band top, and states are counted down to −12 eV, or −17 for Ge 4s. A shell may have gaps between its marks, so its centre is a mean and needn't be a level. Weight in a distant band can pull a mark far out, and the centre too.", "The shares of the highest filled and the lowest empty state are means over any states that are degenerate with them. Those within 0.3 eV can differ, since a flatter band nearby can outweigh that state.", "The d shell of Nd is wide enough to take in part of the neighbours' states, so its weight in the filled states can be too high.", "The remaining notes are on the crystal's structure and ground state.", "Nd is calculated as trivalent, with its 4f electrons held in the core, so their moment and levels are left out. Its PAW file is pslibrary's, regenerated with an added f projector that was set by agreement with VASP.", "The gap in r²SCAN is usually too narrow, but the 4f levels that are left out, above all Pr's and Tb's, can really lie inside a wide gap, and make the real one narrower still."], "caution": "Some of these results are doubtful; see the notes after them.", "structure": {"cell": {"a": 12.043, "c": 5.692}, "sites": [["Na", "2a", 0, 0, 0], ["Na", "8g", 0.0873, 0.3953, 0.4749], ["Nd", "8g", 0.1156, 0.8182, 0.4741], ["Ge", "8g", 0.1026, 0.2479, 0.9894], ["O", "8g", 0.0345, 0.2167, 0.7249], ["O", "8g", 0.0463, 0.1731, 0.2234], ["O", "8g", 0.1071, 0.3912, 0.0412], ["O", "8g", 0.2044, 0.7603, 0.078], ["F", "2b", 0, 0, 0.5]], "relaxed_in": "r²SCAN", "starting_structure": "a calculated one from the Materials Project"}, "values": {"filled_shells": {"Nd 5d": {"electrons_per_atom": 1.2, "centre_eV": -2.36, "lower_mark_eV": -4.4, "upper_mark_eV": -0.8}, "Ge 4s": {"electrons_per_atom": 0.6, "centre_eV": -6.14, "lower_mark_eV": -11.3, "upper_mark_eV": -5.7}, "Ge 4p": {"electrons_per_atom": 1.0, "centre_eV": -3.27, "lower_mark_eV": -3.9, "upper_mark_eV": -2.4}, "O 2p": {"electrons_per_atom": 5.0, "centre_eV": -1.57, "lower_mark_eV": -4.1, "upper_mark_eV": -0.3}, "F 2p": {"electrons_per_atom": 5.6, "centre_eV": -3.11, "lower_mark_eV": -4.0, "upper_mark_eV": -1.6}}, "shares_within_0.3_eV_of_the_valence_band_top_percent": {"O 2p": 96, "Nd 5d": 1, "the rest": 2}, "shares_within_0.3_eV_of_the_conduction_band_bottom_percent": {"O 2p": 9, "Ge 4s": 8, "Nd 5d": 2, "the rest": 80}, "shares_of_the_highest_filled_state_percent": {"O 2p": 97, "Nd 5d": 1, "the rest": 2}, "shares_of_the_lowest_empty_state_percent": {"Ge 4s": 8, "O 2p": 7, "Nd 5d": 1, "the rest": 84}}, "ground_state": {"method": "r²SCAN", "program": "our DFT code", "energy_above_hull_meV_per_atom": 4, "magnetic_order_without_4f_moments": "none"}, "notes_on_the_results": {"notes": ["The rest of the states lies in shells that aren't named, such as most elements' outer s, or in no orbital, as between the atoms. At the conduction-band bottom it is so large that the named shells are a poor description. Most metals' empty p shells aren't projected on, so their neighbours' counts and shares take in part of that weight."]}, "run_times": {"this_property": ["Our DFT code, r²SCAN single point with density of states (30 atoms, 5×5×5 k-mesh, 11×11×11 k-mesh for the density of states): 3.2 min on 16 vCPUs (AMD EPYC)."]}}